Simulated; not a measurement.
{"step": "MoO2(CH3)Cl* → MoO2Cl* + CH3*", "face": "Mo(111)", "about": "Part of a network of reactions for the thermal atomic layer deposition of Mo on itself. The slab was cut from the crystal at rev-vdW-DF2's lattice (a = 3.149 Å), and is 9.7 Å thick, with its lowest 50% of atoms held. In rev-vdW-DF2 its surface energy is 8% above that of the lowest face that was tried, (110). In rev-vdW-DF2's tests of this slab with Cl, CO and an adatom, a finer k-mesh than the energies' moved an energy of adsorption by up to 0.03 eV (1.5%), a wider cell (where the site was the same) by 0.010 eV (0.6%), and more held layers by 0.06 eV (3.7%), where the percentages are of those energies' mean size.", "method": "Plane-wave PAW DFT in our DFT code. rev-vdW-DF2 made the structures and vibrations, from starts that learned potentials proposed, and r²SCAN+rVV10, optB88-vdW and RPBE are single points on those structures. optB88-vdW is close kin to rev-vdW-DF2, so their agreement shows little, and RPBE has no dispersion, so it binds large fragments too weakly. A star marks what is adsorbed. Each fragment is alone in its cell on a clean face, where a film that grows is crowded and rough. Energies are electronic, with no zero-point energy unless they say so. The slab is Mo84, with its lowest 42 atoms held, in a cell of 1.20 nm² by 25 Å, with a dipole correction. Its k-mesh is 2×2 shifted for structures and 3×3 shifted for energies, which are extrapolated from a Gaussian smearing of 0.2 eV. Each energy had a search for lower electronic states. rev-vdW-DF2's also tested for a magnet, and the other methods have spin only where it found one. Wavenumbers are with the slab held still, so by the reduced mass the stretch of a bond to one of its atoms is too low, by up to about half where that atom is much the lighter. Reactants and products are each at their lowest found, and apart, from runs that aren't among those timed here. Atoms count as bonded within 1.22 times the sum of their covalent radii plus 0.1 Å, and hollows of different stacking aren't told apart.", "search": "The learned potential PET-MAD began 18 scans and 40 guesses with the bonds half made, and refined the lowest, which it also tried at 24 other places. Another learned potential climbed from 32 copies of the lowest tops. DFT tried 3 of the lowest paths, and a lower one may exist. Moves between sites and conformers are taken to be faster than the step. One calculator jumped between all these structures, which is the likely cause of any warning on its trajectory's energy.", "known_errors": ["Against 15 barriers of small molecules on Ru, Rh, Ir and NiAl, derived from measurements (three are those of functionals that match molecular beams, one of them RPBE), the mean absolute error was 0.41 eV (46% of the mean size) in rev-vdW-DF2, 0.50 (55%) in r²SCAN+rVV10, 0.35 (39%) in optB88-vdW and 0.16 (18%) in RPBE. On average rev-vdW-DF2 put the 7 from the gas 0.56 eV (77%) too low, the 5 splittings on the surface 0.29 eV (31%) too low and the 3 recombinations 0.28 eV (22%) too high. In rev-vdW-DF2, 29 differences between them of over 0.2 eV (0.87 on average) were 58% off, and 86% had the right sign. So rev-vdW-DF2 missed our pass mark (0.2 eV and 25%, with differences under 50% off and 85% right in sign). RPBE met it. Trends between faces are barely tested. No measured case had a halogen, a precursor or a large ligand, or was on Mo or a silicide.", "In all 26 whole reactions that were checked against tabulated enthalpies (of metal halides, carbonyls and RuO₄), all four methods put the way from the gaseous precursor to the film too far uphill, by a mean 1.6 to 1.9 eV a molecule (47% to 57% of the mean size). Their spread doesn't show this error, and how it's shared among the steps is unknown.", "A random 162 steps were searched again on PET-MAD alone, about three times as hard and from another seed. In rev-vdW-DF2 its top was over 0.1 eV lower (about 14% of a typical barrier) in 24, and that much higher in 11. Only 10 of the lower ones were converged saddles that lead to the products, and those were at most 0.5 eV lower.", "As a test of the program alone, VASP made r²SCAN+rVV10 single points on the same structures for 1099 steps of smaller fragments without spin. Its barriers differed from our DFT code's by a mean 0.004 eV (0.6% of their mean size), and by at most 0.03."], "outcome": "The top is a saddle that was converged on DFT's forces, with a negative curvature along its mode. DFT relaxations from its two sides gave the structures before and after it. Those could stop at 0.05 eV/Å, so either may be a shelf and no true minimum.", "top_above_the_reactants_eV": {"rev-vdW-DF2": 0.04, "r²SCAN+rVV10": 0.04, "optB88-vdW": 0.02, "RPBE": 0.02, "range": "0.02 eV, of values near zero (0.02 eV without RPBE)"}, "reaction_energy_eV": {"rev-vdW-DF2": -0.33, "r²SCAN+rVV10": -0.38, "optB88-vdW": -0.36, "RPBE": -0.42, "range": "0.09 eV, 24% of their mean size (0.05 eV without RPBE)", "signs": "agree"}, "rates": {"about": "By transition-state theory, at kT/h over the highest in free energy of the top and the two sides, with no tunnelling, diffusion or count of equivalent paths. Where two fragments meet, a constant is per site, and is to be multiplied by both coverages. The adsorbate's atoms vibrate harmonically on a rigid slab, with imaginary modes and those under 50 cm⁻¹ raised to that, which understates the entropy of what is loosely bound.", "°C": [200, 300, 400], "forward": {"rev-vdW-DF2_zero_point_change_to_the_top_eV": -0.01, "rev-vdW-DF2_prefactor_over_the_top_at_300_°C_per_s": "6.3e+12", "log10_rate_constant_per_s": {"rev-vdW-DF2": [12.5, 12.6, 12.6], "r²SCAN+rVV10": [12.5, 12.5, 12.6], "optB88-vdW": [12.7, 12.7, 12.8], "RPBE": [12.7, 12.7, 12.7], "range": [0.2, 0.2, 0.2], "range_without_RPBE": [0.2, 0.2, 0.2]}}, "backward": {"rev-vdW-DF2_zero_point_change_to_the_top_eV": -0.02, "rev-vdW-DF2_prefactor_over_the_top_at_300_°C_per_s": "4.0e+12", "log10_rate_constant_per_s": {"rev-vdW-DF2": [8.9, 9.5, 10.0], "r²SCAN+rVV10": [8.3, 9.0, 9.6], "optB88-vdW": [8.7, 9.4, 9.9], "RPBE": [8.1, 8.9, 9.4], "range": [0.8, 0.6, 0.6], "range_without_RPBE": [0.6, 0.5, 0.4]}}}, "in_rev-vdW-DF2": {"apart": {"MoO2(CH3)Cl*": "Mo to 7 Mo; C to 2 Mo; Cl to 1 Mo; O to 2 Mo (×2)", "MoO2Cl*": "Mo to 7 Mo; Cl to 1 Mo; O to 2 Mo (×2)", "CH3*": "C to 3 Mo"}, "along_the_path": {"before": {"eV_against_the_top_on_the_structures_mesh": -0.04, "parting_Mo1–C2_Å": 2.49, "bonded": "Mo to 7 Mo; C to 2 Mo; Cl to 1 Mo; O to 2 Mo (×2)"}, "top": {"eV_against_the_top_on_the_structures_mesh": 0.0, "parting_Mo1–C2_Å": 2.83, "bonded": "Mo to 7 Mo; C to 2 Mo; Cl to 1 Mo; O to 2 Mo (×2)"}, "after": {"eV_against_the_top_on_the_structures_mesh": -0.23, "parting_Mo1–C2_Å": 3.51, "bonded": "Mo to 7 Mo; C to 3 Mo; H to 1 Mo; Cl to 1 Mo; O to 2 Mo (×2)"}}, "at_the_top": {"bonds_to_the_slab_Å": {"Mo1–Mo(s)": [2.49, 2.74, 2.81, 2.84, 2.96, 2.96, 3.15], "C2–Mo(s)": [2.39, 2.4], "Cl6–Mo(s)": [2.39], "O7–Mo(s)": [2.04, 2.1], "O8–Mo(s)": [2.01, 2.13]}, "own_bonds_Å": {"C2–H3": 1.12, "C2–H4": 1.11, "C2–H5": 1.11, "Mo1–Cl6": 2.58, "Mo1–O7": 2.02, "Mo1–O8": 2.02}, "bader_charge_e": -2.24, "bader_charges_e": {"Mo1": 0.93, "C2": -0.45, "H3": -0.0, "H4": -0.02, "H5": -0.02, "Cl6": -0.55, "O7": -1.07, "O8": -1.08}, "work_function_eV": {"clean": 4.27, "with_it": 4.46}, "d_band_centre_of_the_bonded_atoms_when_clean_eV": -0.17, "largest_move_of_a_slab_atom_Å": 0.26, "wavenumbers_cm-1": "153i 91 121 146 159 176 205 276 287 292 337 350 418 424 443 530 541 597 1205 1290 1354 2723 2797 2814", "structure_Å": "Mo1 0.00 0.00 0.95; C2 0.13 -2.74 1.65; H3 -0.86 -3.13 1.98; H4 0.81 -3.59 1.88; H5 0.41 -1.97 2.41; Cl6 -0.66 1.97 2.48; O7 -1.93 -0.51 1.25; O8 1.85 0.78 1.25; Mo(s) 0.04 -0.12 -1.54; Mo(s) 1.74 1.83 -0.60; Mo(s) -2.52 0.33 -0.58; Mo(s) 0.88 -2.59 -0.62; Mo(s) -1.60 -2.15 0.10; Mo(s) -0.85 2.48 0.16; Mo(s) 2.63 -0.65 0.07"}}, "run_times": ["a search for a fragment's poses with the learned potential PET-MAD (92 atoms): 966 s on 16 vCPUs (Intel Xeon).", "a search for a step's saddles with the learned potential PET-MAD (92 atoms): 946 s on 16 vCPUs (AMD EPYC).", "rev-vdW-DF2 search for a saddle and its ends in our DFT code, with the learned potential PET-MAD choosing the steps, 2 runs (92 atoms): 439 to 2,058 s each on 16 vCPUs (AMD EPYC, Intel Xeon).", "rev-vdW-DF2 relaxation of a slab in our DFT code (84 atoms): 71 s on 16 vCPUs (Intel Xeon).", "rev-vdW-DF2 single point on a slab in our DFT code, with a search for lower electronic states, 3 runs (84 to 92 atoms): 55 to 2,480 s each on 16 vCPUs (AMD EPYC, Intel Xeon).", "r²SCAN+rVV10 single point on a slab in our DFT code, with a search for lower electronic states, 2 runs (84 to 92 atoms): 183 to 1,115 s each on 16 vCPUs (AMD EPYC, Intel Xeon).", "optB88-vdW single point on a slab in our DFT code, with a search for lower electronic states, 2 runs (84 to 92 atoms): 81 to 203 s each on 16 vCPUs (Intel Xeon).", "RPBE single point on a slab in our DFT code, with a search for lower electronic states, 2 runs (84 to 92 atoms): 168 to 173 s each on 16 vCPUs (Intel Xeon).", "searches for saddles and their ends with a learned potential, and not DFT (92 atoms): 33 s on one shared H100.", "rev-vdW-DF2 force constants of an adsorbate by finite differences in our DFT code, 2 runs (92 atoms): 819 to 1,328 s each on 16 vCPUs (AMD EPYC, Intel Xeon)."]}